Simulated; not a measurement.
{"formula": "Li6MoN4", "space_group": "P4_2/nmc", "property": "Seebeck coefficient against doping and temperature", "of": {"carriers": "holes"}, "method": {"name": "Boltzmann equation at a constant relaxation time, on r²SCAN's bands with spin–orbit coupling", "program": "The DFT code and BoltzTraP2 26.3.1", "known_error": "In our only tests with gaps over 1 eV in r²SCAN, on three oxides and TiCoSb, whose gaps reach 2.2 eV, it fell short of all 14 measured coefficients, typically by a third."}, "notes": ["BoltzTraP2 interpolated the bands from 92 k-points that symmetry leaves distinct, and misses further points near the edges by about 1 meV.", "Each mass is that of one parabolic band with as many holes and the same conductivity or Seebeck coefficient.", "The values without an axis are for grains of all orientations side by side.", "While one sign of carrier conducts, the coefficient depends on how the relaxation time changes with energy, and not on its length. The second set of values has scattering in proportion to the density of states, which in doped crystals missed measurements by more, nearly always falling short, and sometimes had the wrong sign.", "Doping only moves the Fermi level in the static crystal's bands, which is crude at 10²¹ per cm³. Phonon drag and polarons are left out, and whether the crystal can be so doped or so heated isn't calculated.", "The remaining notes are on the crystal's structure and ground state.", "The gap in r²SCAN is typically 20 to 30% too narrow, by our tests."], "caution": "Some of these results are doubtful; see the notes after them.", "values": {"net_doping_per_cm3": [1e+18, 1e+19, 1e+20, 1e+21], "seebeck_coefficient_microvolt_per_K": {"300 K": [609, 412, 226, 107], "600 K": [735, 537, 343, 170], "900 K": [799, 601, 404, 216]}, "seebeck_coefficient_with_scattering_by_density_of_states_microvolt_per_K": {"300 K": [536, 339, 152, 34], "600 K": [642, 444, 250, 89], "900 K": [710, 512, 315, 134]}, "seebeck_coefficient_by_axis_microvolt_per_K": {"a": {"300 K": [607, 410, 224, 104], "600 K": [730, 532, 337, 163], "900 K": [790, 592, 395, 206]}, "c": {"300 K": [643, 446, 259, 132], "600 K": [790, 592, 396, 220], "900 K": [860, 661, 464, 273]}}, "conductivity_over_relaxation_time_1e18_per_ohm_m_s": {"300 K": [0.016, 0.16, 1.6, 13], "600 K": [0.013, 0.13, 1.3, 12], "900 K": [0.011, 0.1, 1.0, 9.6]}, "conductivity_over_relaxation_time_by_axis_1e18_per_ohm_m_s": {"a": {"300 K": [0.023, 0.23, 2.2, 18], "600 K": [0.018, 0.18, 1.8, 15], "900 K": [0.014, 0.14, 1.4, 12]}, "c": {"300 K": [0.0034, 0.034, 0.35, 3.8], "600 K": [0.0038, 0.038, 0.39, 4.1], "900 K": [0.004, 0.04, 0.4, 4.1]}}, "fermi_level_below_the_valence_band_top_eV": {"300 K": [-0.12, -0.06, 0.01, 0.12], "600 K": [-0.3, -0.18, -0.06, 0.08], "900 K": [-0.52, -0.34, -0.16, 0.03]}, "conductivity_mass_in_electron_masses": {"300 K": [1.7, 1.7, 1.8, 2.1], "600 K": [2.1, 2.1, 2.2, 2.4], "900 K": [2.7, 2.7, 2.7, 2.9]}, "seebeck_mass_in_electron_masses": {"300 K": [2.5, 2.5, 2.6, 3.9], "600 K": [3.3, 3.3, 3.3, 3.7], "900 K": [3.6, 3.6, 3.6, 3.7]}, "highest_power_factor_over_relaxation_time_1e10_W_per_m_K2_s": {"300 K": 15, "600 K": 33, "900 K": 45}, "doping_at_that_power_factor_per_cm3": {"300 K": 1e+21, "600 K": 1e+21, "900 K": 1e+21}, "seebeck_coefficient_at_that_power_factor_microvolt_per_K": {"300 K": 107, "600 K": 170, "900 K": 216}, "gap_of_these_bands_eV": 3.09}, "structure": {"origin_choice": 2, "cell": {"a": 6.632, "c": 4.881}, "sites": [["Li", "4d", 0.25, 0.25, 0.17], ["Li", "8f", 0.5363, 0.4637, 0.25], ["Mo", "2a", 0.75, 0.25, 0.75], ["N", "8g", 0.25, 0.5086, 0.4486]], "relaxed_in": "r²SCAN", "starting_structure": "a calculated one from the Materials Project"}, "ground_state": {"method": "r²SCAN", "program": "dft", "energy_above_hull_meV_per_atom": 0, "magnetic_order": "none"}, "notes_on_the_results": {"notes": ["The bands have a gap of 3.09 eV, against a gap of 3.09 eV without spin–orbit coupling.", "Within 0.3 eV of their top, the valence bands have maxima at Γ (one valley), at R (2 valleys, 0.15 eV lower) and at M (one valley, shared by 2 bands, 0.28 eV lower). Valleys with a barrier of under 15 meV between them count as one.", "The highest power factor is sought among the dopings of 10¹⁷ to 10²¹ per cm³ that give the coefficient the carriers' own sign, and leave the Fermi level within 0.5 eV of the gap. At 300, 600 and 900 K it is still rising at one of those limits."]}, "run_times": {"this_property": ["r²SCAN+SOC single point with band energies, 3 runs (22 atoms, 48 k-points): from 6 s (bands at 3 k-points) to 20 s (bands at 86 k-points) on 16 vCPUs (AMD EPYC), summing to 33 s.", "BoltzTraP2, band interpolation and Boltzmann transport (22 atoms, 14 bands, 92 irreducible k-points): 6 s on 4 vCPUs (AMD EPYC).", "BoltzTraP2, band interpolation and search for valleys (22 atoms, 14 bands, 92 irreducible k-points): 3 s on 4 vCPUs (AMD EPYC).", "Together these used 9.4 vCPU-minutes."]}}